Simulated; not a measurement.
{"formula": "MnPd4Au4", "space_group": "I4/mmm", "property": "relaxed structure and formation energy", "method": {"name": "r²SCAN", "program": "dft", "known_error": "On magnetic metals in our tests, it missed measured formation enthalpies by 0.08 eV per atom and volumes by 2% on average. Its competing phases and elements may have used any of our builds. Put on one zero, their energies agreed within 0.13 meV per atom in nine of ten, but about one magnetic run in fifty ended in another state."}, "notes": ["A learned potential took the relaxation's first steps, and DFT finished it. No distortion of lower symmetry was looked for, except any that an order of spins or orbitals brings, so the crystal may be unstable against one.", "The values with spin–orbit coupling rest on a further run, with no atom moved and the spins started along c. All the others leave it out.", "The hull is built from a list of measured and predicted phases of these elements, in the same method. Most of those were relaxed by a learned potential and then loosely by DFT, which in a few left the potential's cell as it was.", "In our tests the cohesive energies of 22 transition metals missed by 0.4 eV per atom on average, and a compound carries its elements' errors in proportion.", "The states at the Fermi level are averaged over about 0.1 eV.", "The formation energy is relative to antiferromagnetic δ-Mn (lower in r²SCAN than its usual form), fcc Pd (ferromagnetic in r²SCAN, unlike the real metal; the moments lower that metal by about 10 meV per Pd atom) and fcc Au.", "r²SCAN can give a metal moments that are too large, or that the real one lacks, and can choose the wrong order."], "structure": {"cell": {"a": 8.438, "c": 4.049}, "sites": [["Mn", "2a", 0, 0, 0], ["Pd", "8i", 0.3322, 0, 0], ["Au", "8h", 0.3339, 0.3339, 0]], "relaxed_in": "r²SCAN", "before_relaxation": {"source": "a calculated one from the Alexandria database", "space_group": "I4/mmm", "cell": {"a": 8.527, "c": 4.065}, "sites": [["Mn", "2a", 0, 0, 0], ["Pd", "8i", 0.3325, 0, 0], ["Au", "8h", 0.3344, 0.3344, 0]]}}, "values": {"formation_energy_eV_per_atom": -0.231, "energy_above_hull_meV_per_atom": 14, "cohesive_energy_eV_per_atom": 3.93, "band_gap_eV": 0.0, "states_at_fermi_level_per_eV_per_atom": 0.34, "unenhanced_sommerfeld_coefficient_mJ_per_K2_per_mol_of_atoms": 0.79, "density_g_per_cm3": 14.61, "volume_Å3_per_atom": 16.02, "magnetic_order": "ferromagnetic", "kind_of_order_is_decided_in_this_method": true, "net_moment_μB_per_formula_unit": 4.8, "formation_energy_with_spin_orbit_eV_per_atom": -0.24, "band_gap_with_spin_orbit_eV": 0.0, "states_at_fermi_level_with_spin_orbit_per_eV_per_atom": 0.35, "dimensions_of_bonding": 3, "is_polar": false, "nearest_neighbours_Å": {"Au–Au": 2.8, "Mn–Pd": 2.8}, "neighbours": {"Mn": "4 Pd at 2.80 Å and 8 Au at 2.83 Å [cuboctahedron]", "Pd": "1 Mn at 2.80 Å, 6 Au (2 at 2.82 and 4 at 2.83 Å) and 5 Pd (1 at 2.83 and 4 at 2.85 Å) [cuboctahedron]", "Au": "4 Au (2 at 2.80 and 2 at 2.85 Å), 6 Pd (2 at 2.82 and 4 at 2.83 Å) and 2 Mn at 2.83 Å [cuboctahedron]"}, "lowest_mixture_of_other_formulas": [{"formula": "MnPd3Au2", "space_group": "Cmmm", "share_of_atoms": 0.667, "formation_energy_eV_per_atom": -0.315, "structure_is_by_analogy": true}, {"formula": "Pd4Au7", "space_group": "P-1", "share_of_atoms": 0.222, "formation_energy_eV_per_atom": -0.107, "structure_is_by_analogy": true}, {"formula": "Pd3Au8", "space_group": "C2/m", "share_of_atoms": 0.111, "formation_energy_eV_per_atom": -0.099, "structure_is_from": "Alexandria"}], "energy_above_that_mixture_meV_per_atom": 14}, "notes_on_the_results": {"notes": ["Another structure of this formula, one from Alexandria in space group I4/mmm too but with its atoms arranged differently, lies 10 meV per atom below the crystal. That structure has a formation energy of −0.241 eV per atom and 16.0 Å³ per atom, and is listed with 9 atoms in its primitive cell. On its own mesh of k-points, that structure's gap is zero in r²SCAN."]}, "run_times": {"relaxation_and_ground_state": ["The learned potential PET-OMat, first guess at the structure, which DFT may not use (9 atoms): 10 s on 4 vCPUs (AMD EPYC).", "r²SCAN single point, 4 runs (9 atoms, spin-polarised): from 12 s (81 k-points) to 49 s (648 k-points) on 4 vCPUs (Intel Xeon), summing to 1.9 min.", "r²SCAN single point, 7 runs (spin-polarised): from 13 s (18 atoms, 160 k-points, light settings) to 1.8 min (36 atoms, 80 k-points, light settings) on 16 vCPUs, summing to 4.6 min.", "r²SCAN relaxation, 3 runs (spin-polarised, 5 steps): from 11 s (9 atoms, 320 k-points) to 1.9 min (36 atoms, 192 k-points) on 16 vCPUs, summing to 2.7 min.", "r²SCAN single point with band energies (9 atoms, 768 k-points, bands at 150 k-points, spin-polarised): 24 s on 16 vCPUs (AMD EPYC).", "r²SCAN single point with density of states (9 atoms, 192 k-points, 1,536-point k-mesh for the density of states, spin-polarised): 15 s on 16 vCPUs (Intel Xeon).", "r²SCAN+SOC single point with density of states (9 atoms, 192 k-points, 1,536-point k-mesh for the density of states): 32 s on 16 vCPUs (AMD EPYC).", "Together these used 2.4 vCPU-hours."]}}